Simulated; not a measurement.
{"property": "adsorption energy", "adsorbate": "WOF4", "adsorbate_name": "tetrafluorooxotungsten", "adsorbate_formula": "F4OW", "surface": "bare Cu(111)", "series": ["Adsorption of compounds of W on bare Cu(111), changing the ligands", "Adsorption of WOF4 on the metals, nitrides and oxides that meet in selective deposition, changing the surface"], "definition": "The energy of the slab with one adsorbate, less those of the relaxed clean slab and the free adsorbate, so that a negative one means binding. It has no zero-point, thermal or spin–orbit term.", "method": "Plane-wave PAW DFT, with a dipole correction and Gaussian smearing of 0.2 eV, extrapolated to none. r²SCAN+rVV10 relaxed the slabs at a cutoff of 570 eV with a shifted 2×2 mesh, and their energies are single points with a shifted 4×4 mesh. rev-vdW-DF2 and vdW-DF2 each relaxed the lowest structure and its references again, with no search of its own (so a looser form may be lower in it) and with the slab scaled to its own lattice, at 510 eV (570 for vdW-DF2). The free adsorbate is in a box, at Γ with 0.01 eV of smearing. The DFT code's cutoffs are the middle of a smooth edge, and its single points have its search for lower electronic states. The slab's runs have no spin, and that with the adsorbate was tested for a magnetic state.", "slab": "The slab was cut from the bulk crystal, with 4 atomic layers. The lowest 2 are held at the bulk's places. Its cell has 64 Cu, and one adsorbate on one side, which is 1.14 per nm².", "search": "The learned potential PET-MAD with D3 and another learned potential proposed poses from 208 starts and 48 further moves. DFT took a few steps in 10 trials, and went on to relax 4. The search was for the whole molecule, and didn't look for its reactions, whose products may lie much lower. Starts were put in contact, so a barrier may lie between the gas and a structure here.", "known_errors": "Against 16 measured energies of NH₃ and small organic molecules on Cu, Ag, Au and Pt, r²SCAN+rVV10 failed our check. It missed them by 0.22 eV on average (31% of their mean), always binding too strongly, and changes between like cases by 0.22 eV (42%). The other methods' errors in the energies were 11% in rev-vdW-DF2, 34% in vdW-DF2 and 55% in RPBE (4 cases). None of those adsorbates had F or W. Against the RPA on its own structures, on Cu, Ru, Mo and TiN, r²SCAN+rVV10 bound molecules more strongly by 0.42 eV on average (44%, in 38 cases), and atoms and radicals by 0.45 eV (12%, in 17). rev-vdW-DF2 did so by 21% and 13%. In 70 random cases, two searches that were at least as thorough as this one differed by over 0.05 eV in five (by up to 1.2 eV, or about 50%), and in a sixth only one of them found a minimum with the molecule whole. So a lower structure is missed in a few per cent or more. In 25 cases, 1.3 to 2 times the area moved the energy by 0.02 eV on average (1%), and 0.19 at most. On ten metallic faces two more held layers moved CO's and O's energies by 0.06 eV on average (2%), and by 0.13 at most.", "adsorption_energy_eV": {"r²SCAN+rVV10": -0.57, "rev-vdW-DF2": -0.35, "vdW-DF2": -0.4}, "agreement": "The 3 functionals agree on the sign. They span 0.22 eV, or 39% of r²SCAN+rVV10's value.", "log10_of_the_desorption_rate_per_s": {"about": "Only an estimate, which takes the binding energy for the barrier. Its prefactor of 1e16 per second is assumed, and could be off by two or three powers of ten. Each 0.1 eV of error in the energy is about another, and r²SCAN+rVV10 mostly binds too strongly, so the true rate is probably higher, and may lie outside the range. A reaction may come first.", "150 °C": {"r²SCAN+rVV10": 9, "range_over_the_functionals": [9, 12]}, "300 °C": {"r²SCAN+rVV10": 11, "range_over_the_functionals": [11, 13]}}, "in_r²SCAN+rVV10": {"geometry": {"about": "A bond here is a distance within 0.4 Å of the sum of two covalent radii, or 0.3 Å with H, and a partial one within about 0.7 Å.", "binding": "Its W is near enough to the surface's Cu for a long or partial bond.", "bonds_to_the_surface": {"adsorbate W (which had bonds to 4 F and 1 O) to surface Cu": {"ang": [3.4], "bond_index_ICOBI": [null]}}, "height_of_its_lowest_F_over_the_outermost_Cu_ang": 2.74, "its_most_changed_bonds_free_and_adsorbed_ang": {"W–F": [[1.848, 1.864], [1.848, 1.864], [1.847, 1.863], [1.848, 1.861]], "W–O": [[1.675, 1.675]]}, "largest_move_in_the_slab_but_for_H_ang": {"Cu": 0.02}, "shortest_distance_to_its_periodic_images_ang": 6.44}, "parts_of_the_energy_eV": {"straining_the_slab": 0.01, "straining_the_adsorbate": 0.06, "between_its_periodic_images_without_the_slab": 0.0, "joining_the_two_in_those_shapes": -0.64}, "rVV10's_term_within_the_whole_eV": -0.35, "bader_charges_e": {"net_on_the_adsorbate's_atoms": -0.21, "at_its_closest_bonds_before_and_after": {"adsorbate W (which had bonds to 4 F and 1 O)": [3.23, 3.16], "surface Cu": [-0.03, -0.05]}}, "dipole_of_the_free_adsorbate_debye": 0.43, "work_function_clean_and_covered_eV": [4.93, 5.15], "d_band_centre_of_the_clean_site_from_the_fermi_level_eV": {"Cu": -2.6}, "vibrations": {"about": "Harmonic and unscaled. The slab is fixed. Modes against the surface are rough, and those under 100 cm⁻¹ aren't listed.", "free_per_cm": [1076, 735, 701, 700, 649, 337, 298, 297, 244, 236, 235, 103], "adsorbed_per_cm": [1066, 653, 647, 646, 620, 306, 293, 292, 206, 205, 200, 151], "change_of_zero_point_energy_on_adsorption_eV": -0.01}, "other_relaxed_structures": [{"binding": "Its W is bonded to 1 Cu of the surface; its O is bonded to 1 Cu of the surface; 2 of its F are each bonded to 1 Cu of the surface.", "closest_bonds": ["adsorbate W (which had bonds to 4 F and 1 O) to surface Cu, 2.62 Å", "adsorbate O (which had bonds to 1 W) to surface Cu, 2.07 Å"], "energy_from_the_same_zero_eV": -0.44}, {"binding": "Its O is bonded to 1 Cu of the surface.", "closest_bonds": ["adsorbate O (which had bonds to 1 W) to surface Cu, 2.27 Å"], "energy_from_the_same_zero_eV": -0.42}], "structure": {"about": "In Å, from the slab's nearest atom, with z along the outward normal.", "cell_ang": [[10.07, 0.0, 0.0], [-5.035, 8.721, 0.0], [0.0, 0.0, 27.0]], "adsorbate": ["W 0.06 2.18 3.15", "O 0.04 2.17 4.82", "F 0.03 4.00 2.75", "F 1.87 2.21 2.75", "F 0.08 0.36 2.74", "F -1.76 2.15 2.72"], "nearest_atoms_of_the_slab": ["Cu 0.00 0.00 0.00", "Cu 0.00 4.35 0.00", "Cu -1.26 2.18 -0.02", "Cu 1.25 2.18 -0.03", "Cu 3.78 2.18 -0.03", "Cu -3.78 2.18 -0.03", "Cu -2.52 -0.01 -0.03", "Cu 2.52 4.36 -0.02", "Cu -2.52 4.36 -0.03", "Cu 2.52 -0.01 -0.03"]}}, "as_the_other_functionals_relaxed_it": {"rev-vdW-DF2": {"lattice_longer_by_percent": 1.3, "distance_from_its_W_to_Cu_ang": 3.62}, "vdW-DF2": {"lattice_longer_by_percent": 5.4, "binding": "No atom of it is within bonding distance of the surface, and it has no ordinary hydrogen bond.", "distance_from_its_W_to_Cu_ang": 3.87}}, "orbital_levels_from_the_vacuum_eV": {"about": "An empty level within 1.2 eV of the vacuum is left out.", "r²SCAN+rVV10": {"free_adsorbate": {"highest_filled": -10.26, "lowest_empty": -4.79}}}, "runs_below": "They are those on the slab with its adsorbate, and any that ran out of memory. The references' had like inputs, and are left out with their warnings. The first steps were stopped after six on purpose, which the DFT code can call a failure.", "run_times": ["relaxations with a learned potential, and not DFT (70 atoms): 18 s on one shared H100.", "search for poses with the learned potential PET-MAD-S 1.6.0 and D3 (70 atoms): 870 s on 16 vCPUs (AMD EPYC).", "r²SCAN+rVV10 first steps from several poses in the DFT code, 3 runs (70 atoms): 339 to 753 s each on 8 vCPUs (AMD EPYC).", "r²SCAN+rVV10 relaxation, 2 runs (70 atoms): 94 to 114 s each on 8 vCPUs (AMD EPYC, Intel Xeon).", "r²SCAN+rVV10 forces at displaced structures, for vibrations, in the DFT code (70 atoms): 2,473 s on 8 vCPUs (AMD EPYC).", "r²SCAN+rVV10 single point (70 atoms): 914 s on 32 vCPUs (AMD EPYC).", "r²SCAN+rVV10 single point, 3 runs (70 atoms): 360 to 427 s each on 16 vCPUs (AMD EPYC).", "rev-vdW-DF2 relaxation (70 atoms): 557 s on 8 vCPUs (AMD EPYC).", "rev-vdW-DF2 single point (70 atoms): 106 s on 16 vCPUs (Intel Xeon).", "vdW-DF2 relaxation (70 atoms): 698 s on 8 vCPUs (AMD EPYC).", "vdW-DF2 single point (70 atoms): 141 s on 16 vCPUs (AMD EPYC)."]}